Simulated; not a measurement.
{"case": "Mg in place of Ga or In at the interface of In₀.₂₅Ga₀.₇₅As on GaAs(001)", "method": "The results below are calculated by density functional theory, and not measured. Each follows the name of its functional. The learned potential PET-MAD relaxed 109 starting structures. From its lowest and displacements of the best, r²SCAN in our DFT code (PAW, 500 eV, Gaussian smearing of 0.1 eV) relaxed 22 to 0.02 eV/Å on a shifted 3×3 k-mesh, and gave the listed sites' values on 7×7. The cell keeps the clean superlattice's size. HSE06, also in our DFT code, ran on the whole cell at r²SCAN's structures. Its value is its difference from r²SCAN on 2×2, added to r²SCAN's. Taking that on 2×2 with another shift instead moves the energies and shifts that are given by up to 0.01 eV. For 2 of HSE06's sites our DFT code warned that a state with a gap or unpaired electrons might lie lower, which wasn't pursued. Band edges are the bulk crystal's in the same functional, placed in the cell by the potential at its atoms. For the lower density, only each region's lowest site, and any undistorted rival of a distorted one, were relaxed again by r²SCAN in a wider cell, with spin where they had it and values on 4×4. The meshes leave a change of under about 0.03 eV between the densities unresolved. A site has spin only where a moment is given. Nothing has spin–orbit coupling.", "check_against_measurements": "Eight partition energies, of B, P and As between Si or Ge and SiGe and of Be and Zn at junctions on GaAs and InP, were compared with values worked out from measured concentrations, after scaling to the measured alloy where that differed. r²SCAN had the preferred side right in all eight and missed them by 0.05 eV (root mean square), and HSE06 by 0.07 eV, against 0.12 eV for guessing no preference. Arsenic was tested only against Ge, and the values on Si are means over two ordered alloys, of which that with 25% Ge gave P no preference. No measurement tested the segregation energies to the interface itself, the shifts, the offsets, any interstitial, any other dopant or host, or any other sort of junction.", "numerical_checks": "In 13 cases at such junctions, r²SCAN single points in VASP came within 0.02 eV of our DFT code's for one segregation energy each and any shift, and a finer k-mesh moved those by up to 0.02 eV. A longer search found no lower site for that energy. In eight more, with Li, Na, Cu, Br, Tl, Pb, Sc and Cd, r²SCAN in VASP came within 0.03 eV.", "limits": "This is one ordered interface at 0 K, with one dopant atom in each cell. It has no steps, dislocations, vacancies, clusters or second phases, which can dominate a real sample, and nothing tests whether so much of the dopant would dissolve.", "interface": "Calculated figures here are r²SCAN's, unless another method is named. The cell is a coherent (001) superlattice of 28 Å of GaAs and 29 Å of In₀.₂₅Ga₀.₇₅As, in the zinc-blende structure, at r²SCAN's lattice constant of GaAs (a = 5.667 Å). The In₀.₂₅Ga₀.₇₅As is compressed by 2.0% in the plane. The In₀.₂₅Ga₀.₇₅As is an ordered stand-in for the random alloy, in which every As has one In and three Ga neighbours. Its cation planes are alternately half In and pure Ga, and the boundary is taken at the plane of Ga before the first with In. The atoms and the period were relaxed in r²SCAN from the ideal lattice's sites. No intermixed or stepped interface was tried, and there are no dislocations.", "definitions": "The segregation energy is that of the cell with Mg on the lowest site found at the interface, less that with it on the lowest found in one side's interior, both in place of Ga or In. It is negative where the dopant prefers the interface, which reaches from about 3.5 Å under the boundary to 3.7 Å over it. The boundary is the height at which GaAs, below, meets In₀.₂₅Ga₀.₇₅As. The energies in sites count from that lowest site at the interface. Every cell is neutral and has one dopant, so in an interior too the dopants form a sheet. Its carriers can pass to the other side, 1 to 2 nm away, so that reference isn't a bulk crystal's at a set Fermi level. The shift is the rise that the dopant gives to the bands of In₀.₂₅Ga₀.₇₅As against those of GaAs, from the electrostatic potential at each side's deep atoms, followed along its slope to the boundary. Only one of the cell's two interfaces is doped. An offset is the edge of In₀.₂₅Ga₀.₇₅As less that of GaAs. Sites that replace different atoms are compared at the chemical potentials that the crystals GaAs and InGa₃As₄ set. It wasn't tried in place of As or as an interstitial, where it may lie lower.", "dopant_density_in_1e14_per_cm2": 1.56, "segregation_energy_eV": {"from the interior of GaAs": {"r2SCAN": -0.25, "HSE06": -0.24}, "from the interior of In₀.₂₅Ga₀.₇₅As": {"r2SCAN": 0.06, "HSE06": 0.05}}, "band_offset_shift_eV": {"r2SCAN": null, "HSE06": null}, "lowest_site_at_the_interface": {"relaxed_in": "r2SCAN", "place": "the second atomic layer of In₀.₂₅Ga₀.₇₅As", "sort": "in place of Ga", "height_over_the_boundary_A": 3.0, "neighbours": "4 As at 2.55 Å", "replaces_atom": 87}, "partition_energy_eV": {"inside In₀.₂₅Ga₀.₇₅As less inside GaAs": {"r2SCAN": -0.3, "HSE06": -0.29}}, "band_offsets_eV": {"r2SCAN": {"clean": {"valence": 0.11, "conduction": -0.23}}, "HSE06": {"clean": {"valence": 0.12, "conduction": -0.24}}}, "at_a_lower_density_in_r2SCAN": {"dopant_density_in_1e14_per_cm2": 0.78, "segregation_energy_eV": {"from the interior of GaAs": -0.18, "from the interior of In₀.₂₅Ga₀.₇₅As": 0.07}, "band_offset_shift_eV": null, "neighbours_at_the_interface": "4 As at 2.54 to 2.55 Å"}, "sites": [{"relaxed_in": "r2SCAN", "place": "the interior of GaAs", "sort": "in place of Ga", "height_over_the_boundary_A": -14.2, "neighbours": "4 As at 2.53 Å", "replaces_atom": 37, "counts_as_the_interface": false, "energy_eV": {"r2SCAN": 0.25, "HSE06": 0.24}}, {"relaxed_in": "r2SCAN", "place": "the seventh atomic layer of GaAs", "sort": "in place of Ga", "height_over_the_boundary_A": -8.5, "neighbours": "4 As at 2.53 Å", "replaces_atom": 55, "counts_as_the_interface": false, "energy_eV": {"r2SCAN": 0.24}}, {"relaxed_in": "r2SCAN", "place": "the third atomic layer of GaAs", "sort": "in place of Ga", "height_over_the_boundary_A": -2.8, "neighbours": "4 As at 2.53 to 2.54 Å", "replaces_atom": 71, "counts_as_the_interface": true, "energy_eV": {"r2SCAN": 0.19}, "band_offset_shift_eV": {"r2SCAN": null}}, {"relaxed_in": "r2SCAN", "place": "the first atomic layer of GaAs", "sort": "in place of Ga", "height_over_the_boundary_A": 0.0, "neighbours": "4 As at 2.53 to 2.54 Å", "replaces_atom": 77, "counts_as_the_interface": true, "energy_eV": {"r2SCAN": 0.17}, "band_offset_shift_eV": {"r2SCAN": null}}, {"relaxed_in": "r2SCAN", "place": "the second atomic layer of In₀.₂₅Ga₀.₇₅As", "sort": "in place of In", "height_over_the_boundary_A": 2.9, "neighbours": "4 As at 2.53 Å", "replaces_atom": 85, "counts_as_the_interface": true, "energy_eV": {"r2SCAN": 0.23}, "band_offset_shift_eV": {"r2SCAN": null}}, {"relaxed_in": "r2SCAN", "place": "the second atomic layer of In₀.₂₅Ga₀.₇₅As", "sort": "in place of Ga", "height_over_the_boundary_A": 3.0, "neighbours": "4 As at 2.55 Å", "replaces_atom": 87, "counts_as_the_interface": true, "energy_eV": {"r2SCAN": 0.0, "HSE06": 0.0}, "band_offset_shift_eV": {"r2SCAN": null, "HSE06": null}}, {"relaxed_in": "r2SCAN", "place": "the interior of In₀.₂₅Ga₀.₇₅As", "sort": "in place of Ga", "height_over_the_boundary_A": 11.8, "neighbours": "4 As at 2.53 Å", "replaces_atom": 109, "counts_as_the_interface": false, "energy_eV": {"r2SCAN": 0.09}}, {"relaxed_in": "r2SCAN", "place": "the interior of In₀.₂₅Ga₀.₇₅As", "sort": "in place of Ga", "height_over_the_boundary_A": 14.7, "neighbours": "4 As at 2.55 to 2.56 Å", "replaces_atom": 119, "counts_as_the_interface": false, "energy_eV": {"r2SCAN": -0.06, "HSE06": -0.05}}], "change_in_an_electrons_potential_energy": {"about": "In r²SCAN, with the dopant on that lowest site: the median over the other atoms in slices of 4 Å, against the deep atoms of GaAs.", "height_over_the_boundary_A": [-26, -22, -18, -14, -10, -6, -2, 1, 6, 10, 14, 18, 22, 26, 29], "eV": [-0.04, -0.03, -0.02, 0.0, 0.03, 0.07, 0.13, 0.2, 0.17, 0.04, 0.01, -0.02, -0.04, -0.04, -0.04]}, "why_null": ["For r²SCAN's shift, HSE06's shift, the lower density's shift and a shift in sites: the doped cell has a partly filled band or bent bands, so that the shift depends on where it's read."], "structures": {"about": "Cartesian positions in Å, both relaxed in r²SCAN. The doped one has the lowest site at the interface, and began from PET-MAD's relaxed structure. Atoms count from 1.", "cell": [[8.0147, 0.0, 0.0], [0.0, 8.0147, 0.0], [0.0, 0.0, 57.7388]], "boundary_z": 27.62, "clean": ["As 4.007 2.028 0.699", "As -0.001 6.035 0.699", "As 4.007 5.987 0.699", "As -0.001 1.980 0.699", "Ga -0.001 0.000 2.137", "Ga 4.007 4.008 2.137", "Ga 4.007 0.000 2.095", "Ga -0.001 4.007 2.095", "As 2.012 0.000 3.533", "As 6.020 4.007 3.533", "As 6.001 0.000 3.533", "As 1.994 4.007 3.533", "Ga 2.003 2.004 4.950", "Ga 6.010 6.011 4.950", "Ga 2.003 6.011 4.950", "Ga 6.011 2.004 4.950", "As 4.007 2.006 6.367", "As 0.000 6.014 6.367", "As 4.007 6.008 6.367", "As 0.000 2.001 6.367", "Ga 0.000 0.000 7.786", "Ga 4.007 4.007 7.786", "Ga 4.007 0.000 7.781", "Ga -0.001 4.007 7.781", "As 2.004 0.000 9.200", "As 6.011 4.007 9.201", "As 6.010 0.000 9.201", "As 2.002 4.007 9.201", "Ga 2.003 2.003 10.618", "Ga 6.010 6.011 10.617", "Ga 2.003 6.011 10.617", "Ga 6.011 2.004 10.618", "As 4.007 2.003 12.034", "As 0.000 6.011 12.034", "As 4.007 6.010 12.034", "As 0.000 2.003 12.034", "Ga 0.000 0.000 13.451", "Ga 4.007 4.007 13.451", "Ga 4.007 -0.001 13.451", "Ga 0.000 4.007 13.451", "As 2.003 -0.001 14.868", "As 6.010 4.007 14.868", "As 6.011 0.000 14.868", "As 2.004 4.007 14.868", "Ga 2.003 2.003 16.285", "Ga 6.011 6.011 16.285", "Ga 2.003 6.010 16.285", "Ga 6.011 2.003 16.285", "As 4.007 2.002 17.702", "As 0.000 6.009 17.702", "As 4.007 6.011 17.702", "As 0.000 2.004 17.702", "Ga 0.000 -0.001 19.116", "Ga 4.007 4.007 19.117", "Ga 4.007 -0.001 19.121", "Ga 0.000 4.006 19.121", "As 2.001 -0.001 20.536", "As 6.008 4.007 20.536", "As 6.013 -0.001 20.536", "As 2.006 4.006 20.536", "Ga 2.003 2.003 21.953", "Ga 6.011 6.010 21.953", "Ga 2.003 6.010 21.952", "Ga 6.010 2.003 21.953", "As 4.007 1.994 23.369", "As -0.001 6.001 23.369", "As 4.007 6.020 23.369", "As -0.001 2.012 23.369", "Ga -0.001 -0.001 24.765", "Ga 4.007 4.007 24.765", "Ga 4.006 0.000 24.808", "Ga -0.001 4.007 24.808", "As 1.979 0.000 26.203", "As 5.986 4.007 26.203", "As 6.034 -0.001 26.203", "As 2.027 4.007 26.203", "Ga 2.003 2.003 27.622", "Ga 6.010 6.011 27.622", "Ga 2.002 6.011 27.622", "Ga 6.010 2.003 27.622", "As 4.006 1.900 29.031", "As -0.001 5.907 29.031", "As 4.006 6.116 29.031", "As -0.001 2.108 29.031", "In -0.002 0.000 30.529", "In 4.005 4.008 30.529", "Ga 4.006 0.001 30.583", "Ga -0.002 4.008 30.583", "As 2.067 0.001 32.084", "As 6.074 4.008 32.084", "As 5.945 0.001 32.084", "As 1.937 4.008 32.084", "Ga 2.002 2.005 33.498", "Ga 6.009 6.012 33.498", "Ga 2.002 6.012 33.497", "Ga 6.009 2.004 33.498", "As 4.006 1.923 34.911", "As -0.002 5.930 34.911", "As 4.005 6.093 34.911", "As -0.002 2.086 34.911", "In -0.001 0.001 36.434", "In 4.006 4.009 36.435", "Ga 4.006 0.001 36.441", "Ga -0.002 4.008 36.442", "As 2.079 0.001 37.966", "As 6.086 4.008 37.966", "As 5.934 0.001 37.965", "As 1.926 4.008 37.966", "Ga 2.003 2.005 39.379", "Ga 6.010 6.012 39.380", "Ga 2.002 6.012 39.379", "Ga 6.010 2.004 39.379", "As 4.006 1.927 40.793", "As -0.001 5.934 40.793", "As 4.006 6.090 40.793", "As -0.001 2.083 40.793", "In 0.000 0.001 42.320", "In 4.008 4.008 42.320", "Ga 4.007 0.001 42.320", "Ga 0.000 4.008 42.320", "As 2.081 0.001 43.848", "As 6.089 4.008 43.848", "As 5.933 0.001 43.847", "As 1.925 4.008 43.847", "Ga 2.003 2.005 45.261", "Ga 6.011 6.012 45.262", "Ga 2.003 6.012 45.261", "Ga 6.010 2.004 45.261", "As 4.007 1.928 46.675", "As 0.000 5.936 46.675", "As 4.007 6.088 46.675", "As 0.000 2.080 46.675", "In 0.000 0.001 48.206", "In 4.008 4.008 48.207", "Ga 4.007 0.001 48.199", "Ga 0.000 4.008 48.199", "As 2.085 0.001 49.730", "As 6.093 4.008 49.730", "As 5.930 0.000 49.729", "As 1.923 4.008 49.730", "Ga 2.004 2.004 51.143", "Ga 6.011 6.012 51.143", "Ga 2.004 6.011 51.143", "Ga 6.011 2.004 51.143", "As 4.007 1.939 52.557", "As 0.000 5.947 52.557", "As 4.007 6.076 52.557", "As 0.000 2.068 52.557", "In 0.000 0.000 54.111", "In 4.007 4.007 54.112", "Ga 4.007 0.000 54.058", "Ga 0.000 4.007 54.058", "As 2.108 0.000 55.610", "As 6.115 4.007 55.610", "As 5.906 0.000 55.609", "As 1.899 4.008 55.610", "Ga 2.003 2.004 57.019", "Ga 6.011 6.011 57.019", "Ga 2.003 6.011 57.019", "Ga 6.010 2.004 57.019"], "doped": ["As 4.002 2.038 0.693", "As -0.005 6.045 0.693", "As 4.002 5.997 0.693", "As -0.005 1.989 0.693", "Ga -0.005 0.010 2.129", "Ga 4.002 4.017 2.129", "Ga 4.002 0.010 2.085", "Ga -0.005 4.017 2.085", "As 2.008 0.010 3.522", "As 6.016 4.017 3.522", "As 5.996 0.010 3.522", "As 1.989 4.017 3.522", "Ga 1.999 2.013 4.936", "Ga 6.006 6.021 4.936", "Ga 1.999 6.021 4.936", "Ga 6.006 2.013 4.936", "As 4.003 2.016 6.351", "As -0.005 6.023 6.351", "As 4.003 6.018 6.351", "As -0.005 2.010 6.351", "Ga -0.005 0.009 7.768", "Ga 4.003 4.017 7.768", "Ga 4.003 0.009 7.762", "Ga -0.005 4.017 7.763", "As 2.000 0.009 9.179", "As 6.007 4.017 9.180", "As 6.005 0.009 9.179", "As 1.998 4.017 9.180", "Ga 2.000 2.013 10.594", "Ga 6.007 6.021 10.594", "Ga 2.000 6.021 10.594", "Ga 6.007 2.013 10.594", "As 4.003 2.013 12.009", "As -0.004 6.021 12.008", "As 4.003 6.020 12.009", "As -0.004 2.012 12.008", "Ga -0.004 0.009 13.423", "Ga 4.003 4.017 13.424", "Ga 4.003 0.009 13.425", "Ga -0.004 4.017 13.422", "As 1.999 0.009 14.839", "As 6.008 4.017 14.837", "As 6.008 0.009 14.839", "As 1.999 4.017 14.837", "Ga 1.999 2.014 16.253", "Ga 6.009 6.019 16.253", "Ga 1.999 6.019 16.253", "Ga 6.009 2.014 16.253", "As 4.004 2.014 17.664", "As -0.003 6.019 17.669", "As 4.004 6.019 17.664", "As -0.004 2.016 17.669", "Ga -0.004 0.010 19.082", "Ga 4.004 4.017 19.081", "Ga 4.004 0.009 19.076", "Ga -0.003 4.017 19.091", "As 2.003 0.010 20.489", "As 6.003 4.017 20.499", "As 6.005 0.010 20.489", "As 2.006 4.017 20.499", "Ga 2.006 2.008 21.912", "Ga 6.001 6.026 21.912", "Ga 2.007 6.026 21.912", "Ga 6.001 2.009 21.912", "As 4.003 2.001 23.333", "As -0.003 6.027 23.307", "As 4.004 6.034 23.333", "As -0.004 2.009 23.307", "Ga -0.004 0.011 24.731", "Ga 4.004 4.017 24.733", "Ga 4.004 0.011 24.788", "Ga -0.003 4.018 24.713", "As 1.969 0.010 26.170", "As 6.018 4.017 26.119", "As 6.038 0.010 26.170", "As 1.990 4.017 26.118", "Ga 1.996 2.043 27.576", "Ga 6.011 5.993 27.575", "Ga 1.996 5.992 27.575", "Ga 6.010 2.042 27.576", "As 4.003 1.942 28.919", "As -0.003 5.928 29.014", "As 4.004 6.092 28.919", "As -0.004 2.108 29.014", "In -0.002 0.011 30.566", "In 4.003 4.018 30.471", "Mg 4.005 0.010 30.586", "Ga -0.004 4.019 30.573", "As 2.020 0.013 32.185", "As 6.062 4.021 32.079", "As 5.990 0.013 32.184", "As 1.945 4.021 32.079", "Ga 1.968 2.024 33.527", "Ga 6.038 6.018 33.527", "Ga 1.968 6.018 33.528", "Ga 6.038 2.024 33.527", "As 4.003 1.944 34.923", "As -0.004 5.905 34.980", "As 4.004 6.100 34.924", "As -0.004 2.138 34.981", "In -0.004 0.015 36.440", "In 4.003 4.022 36.448", "Ga 4.003 0.015 36.442", "Ga -0.004 4.022 36.525", "As 2.077 0.016 37.982", "As 6.065 4.024 38.013", "As 5.929 0.016 37.982", "As 1.942 4.023 38.013", "Ga 2.003 2.011 39.403", "Ga 6.001 6.035 39.403", "Ga 2.005 6.035 39.403", "Ga 6.002 2.012 39.403", "As 4.003 1.934 40.822", "As -0.004 5.951 40.812", "As 4.003 6.113 40.823", "As -0.005 2.095 40.814", "In -0.006 0.015 42.339", "In 4.002 4.023 42.335", "Ga 4.002 0.016 42.350", "Ga -0.005 4.024 42.334", "As 2.073 0.015 43.870", "As 6.084 4.022 43.863", "As 5.930 0.015 43.870", "As 1.920 4.022 43.863", "Ga 1.997 2.020 45.276", "Ga 6.006 6.024 45.276", "Ga 1.997 6.024 45.276", "Ga 6.006 2.020 45.276", "As 4.001 1.942 46.688", "As -0.006 5.947 46.690", "As 4.001 6.100 46.688", "As -0.006 2.095 46.689", "In -0.006 0.014 48.216", "In 4.002 4.021 48.217", "Ga 4.001 0.014 48.209", "Ga -0.006 4.021 48.212", "As 2.079 0.012 49.738", "As 6.086 4.019 49.739", "As 5.924 0.012 49.737", "As 1.917 4.020 49.739", "Ga 1.998 2.015 51.149", "Ga 6.005 6.023 51.149", "Ga 1.998 6.023 51.149", "Ga 6.005 2.015 51.149", "As 4.002 1.951 52.561", "As -0.006 5.959 52.560", "As 4.002 6.087 52.561", "As -0.006 2.079 52.560", "In -0.005 0.011 54.114", "In 4.002 4.019 54.113", "Ga 4.002 0.011 54.059", "Ga -0.005 4.019 54.058", "As 2.103 0.010 55.608", "As 6.110 4.018 55.608", "As 5.901 0.010 55.608", "As 1.893 4.018 55.608", "Ga 1.998 2.014 57.015", "Ga 6.006 6.021 57.015", "Ga 1.998 6.021 57.015", "Ga 6.006 2.014 57.015"]}, "run_times": ["r²SCAN relaxation in our DFT code, 23 runs (160 atoms): 259 to 967 s each on 16 vCPUs (AMD EPYC).", "search of the dopant's sites with the learned potential PET-MAD (160 atoms): 221 s on 16 vCPUs (AMD EPYC).", "r²SCAN single point in our DFT code, 10 runs (2 to 160 atoms): 5 to 132 s each on 16 vCPUs (AMD EPYC).", "r²SCAN single point in our DFT code, 17 runs (160 atoms): 252 to 514 s each on 32 vCPUs (AMD EPYC).", "HSE06 single point in our DFT code, 8 runs (160 atoms): 196 to 278 s each on 32 vCPUs (AMD EPYC).", "r²SCAN relaxation in our DFT code, 4 runs (320 atoms): 176 to 409 s each on 32 vCPUs (AMD EPYC).", "r²SCAN single point in our DFT code, 4 runs (320 atoms): 510 to 971 s each on 60 vCPUs (AMD EPYC, Intel Xeon).", "r²SCAN band edges of a bulk crystal in our DFT code, 4 runs (2 to 8 atoms): 2 to 16 s each on 16 vCPUs (AMD EPYC).", "HSE06 band edges of a bulk crystal in our DFT code, 2 runs (2 to 8 atoms): 8 to 35 s each on 16 vCPUs (AMD EPYC)."]}